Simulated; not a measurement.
{"title": "Diffusion of Li through Ti₂AlN, by Al vacancies", "series": ["Guests in Ti₂AlN, on the Al site", "Li in conducting nitrides, on a metal's site"], "method": "Plane-wave PAW DFT in our DFT code, in a neutral periodic cell of the ideal crystal, of fixed size, at 0 K, with no zero-point energy or spin–orbit coupling. The learned potential PET-OMat-S 1.0 proposed starting structures, and gives none of the values. r²SCAN relaxed them with quicker settings: a 2×2×2 k-mesh, a smearing of 0.2 eV, coarser grids, larger cores for a host's late metals, and plane waves that fade out around 390 eV. r²SCAN's energies are single points at those structures, on a 6×6×5 mesh (interpolated from a coarser one) with that cutoff at 510 eV and a search for lower electronic and magnetic states, and are extrapolated from a smearing of 0.1 eV to none. PBEsol, RPBE and optB86b-vdW gave single points on the coarse mesh, with spin only where r²SCAN has moments and with those structures stretched to each one's own lattice, and take r²SCAN's correction for the mesh.", "search": "The potential found 10 forms and tried 33 paths between them. r²SCAN then made 11 relaxations, screened the saddles that could matter by single points, and made 5 climbing-image elastic bands, from bent starts. No saddle's vibrations were calculated. The search allows one vacancy, within 5.9 Å of the guest, and at most one host atom on a wrong site, so it leaves out clusters of vacancies. This is diffusion through the perfect lattice, while in a real film grain boundaries are often much faster.", "definitions": "The migration barrier is the highest saddle of the lowest path found on which the guest can travel without end, over the defect's lowest form. The pair has to travel as a whole, so the vacancy must also get round the guest, or leave it and come back. A binding energy is positive where the two attract. The activation energies are the highest saddle over the lone guest on its site, with and without the cost of making the vacancy, and hold at low temperature while few guests are paired. But where a vacancy costs less than the binding energy, most guests on these sites are paired in equilibrium, so the one with equilibrium vacancies counts from the pair, and equals the migration barrier. Clusters aren't allowed for. A guest that prefers another sort of site has to pay that difference too. A removed host atom joins its own pure element (hexagonal close-packed Ti; face-centred cubic Al; N₂ gas), so energies for different sites aren't for one equilibrium. A relaxation volume is by how much the defect would swell the crystal at a fixed shape (which the bulk modulus also assumes), and directions are on the conventional cell's three axes.", "known_errors": "Against measurements, the main method's activation energies with equilibrium vacancies, taken at a pure element's chemical potential or midway between the two and not at these records' narrower limits, were 51% off on average (2.25 eV, and at worst 101% too high, for Mo in MoSi₂) for 10 cases in TiC, ZrC, NbC, NiAl, MoSi₂, TiSi₂, CoSi₂ and TiN, and 9 were too high. That misses our mark for the values. The other functionals erred alike. The cell's size and the search's limits explain a part. The rest, which wasn't tested, is probably that real samples are off stoichiometry, and diffuse by clusters of defects or along boundaries. So diffusion in a real film may be many decades faster. The barrier wasn't checked apart from the other terms. In tests, a final mesh 1.6 times as dense moved 9 barriers by 0.01 eV on average (0.4% of their size, and 0.03 eV at most), and 21 vacancies' formation energies by 0.03 eV on average (1.4% of their size, and 0.13 eV at most). Cells of twice the size moved 14 barriers by 0.09 eV on average (3.0% of their size, and 0.39 eV at most), and 12 vacancies' formation energies by 0.07 eV on average (2.3% of their size, and 0.29 eV at most). VASP in our DFT code's place moved 7 barriers by 0.01 eV on average (0.3% of their size, and 0.02 eV at most), and 4 vacancies' formation energies by 0.01 eV on average (0.3% of their size, and 0.02 eV at most). The search can miss a lower path or form. Of 53 routes that a test searched again, twice as hard and with other potentials, 4 ended with a saddle or a resting form over 0.1 eV lower, and 2 with one that much higher, by up to 23% of the barrier. Binding energies are less sure in proportion. The denser mesh moved 7 of them by 0.03 eV on average (9% of their size, and 0.06 eV at most), and the larger cells moved 10 by 0.04 eV (10%, and 0.14 eV at most).", "host": {"name": "Ti₂AlN", "structure": "layered MAX phase", "space_group": "P6_3/mmc (194)", "r²SCAN lattice constants, Å": [2.977, 2.977, 13.621], "r²SCAN bulk modulus, GPa": 167, "supercell": "128 sites, at least 11.91 Å from their images", "formation energy, eV per atom": {"r²SCAN": -1.3, "PBEsol": -1.29, "RPBE": -1.07, "optB86b-vdW": -1.28}, "r²SCAN mean Bader charges, e": {"Ti": 1.36, "Al": -0.84, "N": -1.88}}, "values": {"migration barrier, eV": {"r²SCAN": 0.81, "PBEsol": 0.8, "RPBE": 0.74, "optB86b-vdW": 0.77}, "vacancy's formation energy, eV": {"against pure Al": {"r²SCAN": 3.28, "PBEsol": 3.17, "RPBE": 2.95, "optB86b-vdW": 3.13}}, "activation energy with equilibrium vacancies, eV": {"against pure Al": {"r²SCAN": 4.13, "PBEsol": 4.04, "RPBE": 3.75, "optB86b-vdW": 3.97}}, "binding energy of the lowest pair, eV": {"r²SCAN": -0.05, "PBEsol": -0.07, "RPBE": -0.07, "optB86b-vdW": -0.07}, "activation energy at a fixed concentration of vacancies, eV": {"r²SCAN": 0.85, "PBEsol": 0.87, "RPBE": 0.81, "optB86b-vdW": 0.84}, "r²SCAN binding energy of a pair 5.16 Å apart, eV": -0.05, "the path's highest hop that moves the guest": {"in which": "the guest moves 3.02 Å", "its top over the lowest pair, eV": {"r²SCAN": 0.69, "PBEsol": 0.67, "RPBE": 0.64, "optB86b-vdW": 0.67}}, "directions": "That barrier is for travel within the (0 0 1) plane or any equivalent. No way in all three dimensions was established. A vacancy that goes further than 5.9 Å from the guest wasn't tried, and might open more directions at that barrier.", "agreement": "r²SCAN, PBEsol, RPBE and optB86b-vdW put the migration barrier from 0.74 to 0.81 eV, a spread of 9% of r²SCAN's value."}, "rates": {"about": "Each is log₁₀ of a rate in s⁻¹, as ν exp(−E/kT) with that functional's energy. ν is 4 THz, the frequency in a sine-shaped well of the limiting hop's r²SCAN height, length and mass. That leaves out the entropy and the number of equivalent hops, which can add two or more decades, and an error of 0.1 eV is 0.75 decades at 400 °C.", "one pair's passages over the highest saddle": {"100 °C": {"r²SCAN": 1.7, "PBEsol": 1.8, "RPBE": 2.6, "optB86b-vdW": 2.2}, "400 °C": {"r²SCAN": 6.6, "PBEsol": 6.6, "RPBE": 7.1, "optB86b-vdW": 6.9}, "800 °C": {"r²SCAN": 8.8, "PBEsol": 8.9, "RPBE": 9.1, "optB86b-vdW": 9.0}}}, "the lowest form, in r²SCAN": {"form": "The guest is on a site of Al, 0.01 Å from its centre. Empty site: Al (5.2 Å from the guest).", "guest's nearest atoms' distances, Å": {"Ti": [2.85, 2.85, 2.85, 2.85, 2.86, 2.86], "Al": [2.92, 2.92, 2.94, 2.94, 2.96, 2.96]}, "guest's moment, μB": 0.0, "relaxation volume, Å³": 2.8, "atoms around the guest (x y z from it, Å)": "Ti -1.49 -0.86 -2.27; Ti 1.49 -0.86 -2.27; Ti -1.49 -0.86 2.28; Ti 0.00 1.73 -2.27; Ti 0.00 1.72 2.28; Ti 1.50 -0.87 2.28; Al -1.46 2.53 0.00; Al 1.47 -2.53 0.00; Al 1.46 2.55 0.00; Al 2.94 -0.01 0.00; Al -2.96 -0.03 0.00; Al -1.51 -2.55 0.00"}, "the highest saddle, in r²SCAN": {"on a hop in which": "an atom of Al moves 2.94 Å", "that atom's nearest atoms' distances, Å": {"Al": [2.54, 2.79], "Ti": [2.64, 2.64, 2.99, 2.99, 3.03, 3.04]}, "guest's nearest atoms' distances, Å": {"Ti": [2.84, 2.84, 2.85, 2.85, 2.85, 2.85], "Al": [2.91, 2.93, 2.94, 2.98, 3.0]}, "guest's moment, μB": 0.0, "relaxation volume, Å³": 4.8, "atoms around the guest (x y z from it, Å)": "Ti 1.48 -0.85 -2.27; Ti 1.48 -0.85 2.27; Ti -0.02 1.74 -2.26; Ti -1.53 -0.86 -2.25; Ti -0.02 1.74 2.27; Ti -1.53 -0.86 2.25; Al 1.44 -2.53 0.00; Al 2.93 -0.01 0.00; Al 1.46 2.55 0.00; Al -1.44 2.60 0.00; Al -2.98 0.27 0.00"}, "path": {"about": "Energies here are r²SCAN's with the quicker settings, over form A, which is the lowest with the final ones. These hops can be repeated without end, and each round advances the guest by 2.58 Å along [1 -1 0] on average.", "forms": {"A": {"energy, eV": 0.0, "form": "The guest is on a site of Al, 0.01 Å from its centre. Empty site: Al (5.2 Å from the guest)."}, "B": {"energy, eV": 0.08, "form": "The guest is on a site of Al, 0.02 Å from its centre. Empty site: Al (3.0 Å from the guest)."}}, "hops": [{"from": "A", "to": "B", "in which": "an atom of Al moves 2.94 Å", "top, eV": 0.79}, {"from": "B", "to": "B", "in which": "the guest moves 3.02 Å", "top, eV": 0.67}, {"from": "B", "to": "B", "in which": "an atom of Al moves 2.87 Å", "top, eV": 0.6}, {"from": "B", "to": "A", "in which": "an atom of Al moves 2.94 Å", "top, eV": 0.79}]}, "run_times": ["r²SCAN relaxation of the perfect supercell, in our DFT code (128 atoms): 70 s on 16 vCPUs (AMD EPYC).", "r²SCAN single points at the full cutoff, on the fine mesh with a search for lower electronic states, and on the coarse mesh, in our DFT code, 10 runs (127 to 128 atoms): 373 to 3,817 s each on 32 vCPUs (AMD EPYC, Intel Xeon).", "single points in PBEsol, RPBE, optB86b-vdW, in our DFT code, 4 runs (127 to 128 atoms): 147 to 3,298 s each on 8 vCPUs (AMD EPYC, Intel Xeon).", "relaxations of a reference crystal or molecule in each functional, in our DFT code, 10 runs (1 to 8 atoms): 4 to 39 s each on 8 vCPUs (AMD EPYC, Intel Xeon).", "a search for forms and paths with the learned potential PET-OMat-S 1.0, which only proposes structures (127 atoms): 516 s on 8 vCPUs (Intel Xeon).", "a stretch of the search for the lowest path, which is many r²SCAN relaxations and elastic bands, in our DFT code (127 atoms): 1,746 s on 16 vCPUs (AMD EPYC).", "a search for single sites' forms with the learned potential PET-OMat-S 1.0, which only proposes structures, 2 runs (127 to 128 atoms): 97 to 326 s each on 4 vCPUs (AMD EPYC).", "r²SCAN relaxations of one site, in our DFT code, 2 runs (127 to 128 atoms): 142 to 266 s each on 8 vCPUs (AMD EPYC, Intel Xeon)."]}